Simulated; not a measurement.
{"series": "Co(C2H4)Cl* → CoCl* + C2H4*, on the clean faces of conductors", "what_changes": "the face", "about": "These values are gathered from the members' own records, and the series may have further members that aren't given here. A pair of members is compared in the methods that have both. The methods disagree on it if two put it in opposite orders, each by more than any stated margin, and it's otherwise too close to tell if one is within that margin. Signs are counted likewise. A percentage is null where the mean size is within the margin. Agreement between methods doesn't show that they're right.", "quantities": [{"quantity": "the reaction's energy, in eV", "methods_and_checks": ["Plane-wave PAW DFT. rev-vdW-DF2 made the structures and vibrations, from starts that learned potentials proposed, and r²SCAN+rVV10, optB88-vdW and RPBE are single points on those structures. optB88-vdW is close kin to rev-vdW-DF2, so their agreement shows little, and RPBE has no dispersion, so it binds large fragments too weakly. A star marks what is adsorbed. Each fragment is alone in its cell on a clean face, where a film that grows is crowded and rough. Energies are electronic, with no zero-point energy unless they say so. Against 9 binding energies of H, O and small molecules on Ru, Rh and Ir, derived from measurements, the mean absolute error was 0.33 eV (29% of the mean size) in rev-vdW-DF2, 0.49 (43%) in r²SCAN+rVV10, 0.33 (29%) in optB88-vdW and 0.29 (25%) in RPBE. In rev-vdW-DF2, all of them were too strong. RPBE's error is mostly that of NH₃ and two alkanes, which it binds too weakly or not at all. In rev-vdW-DF2, 7 differences between them of over 0.2 eV (0.61 on average) were 25% off, and 100% had the right sign. So rev-vdW-DF2 missed our pass mark (0.2 eV and 25%, with differences under 50% off and 85% right in sign). Trends between faces are barely tested. No measured case had a halogen, a precursor or a large ligand, or was on Mo or a compound. In all 26 whole reactions that were checked against tabulated enthalpies (of metal halides, carbonyls and RuO₄), all four methods put the way from the gaseous precursor to the film too far uphill, by a mean 1.6 to 1.9 eV a molecule (47% to 57% of the mean size). Their spread doesn't show this error, and how it's shared among the steps is unknown."], "members": [{"member": "Co(0001)", "rev-vdW-DF2": 0.28, "r²SCAN+rVV10": 0.11, "optB88-vdW": 0.24, "RPBE": -0.08}, {"member": "CoAl(110)", "note": "CoCl* has a moment, but r²SCAN+rVV10 would make the whole slab a magnet. So that method ran without spin, and its energy includes rev-vdW-DF2's change with spin, of -0.49 eV. CoCl* had the program's warning on its electronic state: lower energy magnetic state.", "rev-vdW-DF2": -0.34, "optB88-vdW": -0.4, "RPBE": -0.9}]}, {"quantity": "the barrier, as the rise from the reactants to the highest of them, the top and the products, in eV", "methods_and_checks": ["Plane-wave PAW DFT. rev-vdW-DF2 made the structures and vibrations, from starts that learned potentials proposed, and r²SCAN+rVV10, optB88-vdW and RPBE are single points on those structures. optB88-vdW is close kin to rev-vdW-DF2, so their agreement shows little, and RPBE has no dispersion, so it binds large fragments too weakly. A star marks what is adsorbed. Each fragment is alone in its cell on a clean face, where a film that grows is crowded and rough. Energies are electronic, with no zero-point energy unless they say so. Against 15 barriers of small molecules on Ru, Rh, Ir and NiAl, derived from measurements (three are those of functionals that match molecular beams, one of them RPBE), the mean absolute error was 0.41 eV (46% of the mean size) in rev-vdW-DF2, 0.50 (55%) in r²SCAN+rVV10, 0.35 (39%) in optB88-vdW and 0.16 (18%) in RPBE. On average rev-vdW-DF2 put the 7 from the gas 0.56 eV (77%) too low, the 5 splittings on the surface 0.29 eV (31%) too low and the 3 recombinations 0.28 eV (22%) too high. In rev-vdW-DF2, 29 differences between them of over 0.2 eV (0.87 on average) were 58% off, and 86% had the right sign. So rev-vdW-DF2 missed our pass mark (0.2 eV and 25%, with differences under 50% off and 85% right in sign). RPBE met it. Trends between faces are barely tested. No measured case had a halogen, a precursor or a large ligand, or was on Mo or a silicide. In all 26 whole reactions that were checked against tabulated enthalpies (of metal halides, carbonyls and RuO₄), all four methods put the way from the gaseous precursor to the film too far uphill, by a mean 1.6 to 1.9 eV a molecule (47% to 57% of the mean size). Their spread doesn't show this error, and how it's shared among the steps is unknown."], "members": [{"member": "Co(0001)", "rev-vdW-DF2": 0.35, "r²SCAN+rVV10": 0.17, "optB88-vdW": 0.3, "RPBE": 0.07}, {"member": "CoAl(110)", "note": "CoCl* has a moment, but r²SCAN+rVV10 would make the whole slab a magnet. So that method ran without spin, and its energy includes rev-vdW-DF2's change with spin, of -0.49 eV. CoCl* had the program's warning on its electronic state: lower energy magnetic state. The top has a moment, but r²SCAN+rVV10 would make the whole slab a magnet. So that method ran without spin, and its energy includes rev-vdW-DF2's change with spin, of -0.49 eV. ", "rev-vdW-DF2": 0.48, "optB88-vdW": 0.39, "RPBE": 0.0}]}]}